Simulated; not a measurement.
{"formula": "Ca(N3)2·2H2O", "space_group": "P2_1/c", "property": "effective masses", "method": {"name": "r²SCAN+rVV10 without spin–orbit coupling or phonons, as the bare bands' conductivity masses, averaged over each edge's carriers at 300 K", "program": "The DFT code and BoltzTraP2 26.3.1"}, "notes": ["The layers lie in the ab plane.", "A carrier's mass is the harmonic mean over directions.", "The distance to the next band is the least at one k-point, among the states within 0.1 eV of the edge.", "Coordinates of k are in the reciprocal axes of the conventional cell.", "The remaining notes are on the crystal's structure and ground state.", "r²SCAN makes azides too stable beside N₂. So an azide can seem stable though the real one would release energy by giving off N₂.", "The gap in r²SCAN+rVV10 is typically 20 to 30% too narrow, by our tests."], "caution": "Some of these results are doubtful; see the notes after them.", "values": {"electron_mass_mₑ": 6.1, "electron_masses_by_direction_mₑ": {"at 4° from a": 3.7, "at 4° from the normal to the ab plane": 8.2, "along b": 10}, "electron_mass_within_layers_mₑ": 5.4, "electron_density_of_states_mass_mₑ": 9.1, "effective_density_of_conduction_states_at_300_K_per_cm3": 6.9e+20, "conduction_bottom_at": "near k = (0, 0.28, 0)", "distance_to_the_next_conduction_band_eV": 0.0, "hole_mass_mₑ": 5.1, "hole_masses_by_direction_mₑ": {"along b": 1.9, "at 5° from a": 35, "at 5° from the normal to the ab plane": 45}, "hole_mass_within_layers_mₑ": 3.5, "hole_density_of_states_mass_mₑ": 6.8, "effective_density_of_valence_states_at_300_K_per_cm3": 4.4e+20, "valence_top_at": "zone-boundary point k = (0.5, 0, 0)", "distance_to_the_next_valence_band_eV": 0.0}, "structure": {"cell": {"a": 7.819, "b": 6.017, "c": 11.688, "beta": 111.74}, "sites": [["Ca", "4e", 0.1693, 0.2465, 0.4879], ["O", "4e", 0.0111, 0.0883, 0.6168], ["O", "4e", 0.1361, 0.5822, 0.6108], ["N", "4e", 0.2015, 0.5727, 0.3546], ["N", "4e", 0.3214, 0.1124, 0.3404], ["N", "4e", 0.3599, 0.6027, 0.373], ["N", "4e", 0.3583, 0.5846, 0.0992], ["N", "4e", 0.4816, 0.1003, 0.3707], ["N", "4e", 0.486, 0.1261, 0.1093], ["H", "4e", 0.0743, 0.7013, 0.8718], ["H", "4e", 0.0898, 0.0423, 0.7012], ["H", "4e", 0.1881, 0.5215, 0.6952], ["H", "4e", 0.229, 0.6942, 0.6089]], "relaxed_in": "r²SCAN+rVV10", "starting_structure": "a measured one from the Crystallography Open Database"}, "ground_state": {"method": "r²SCAN+rVV10", "program": "dft", "energy_above_hull_meV_per_atom": 239, "magnetic_order": "none"}, "notes_on_the_results": {"on_the_method": {"known_error": "We have no test on bands as narrow as its electrons' and holes', whose masses depend strongly on the functional, and whose real carriers often hop as small polarons."}}, "run_times": {"this_property": ["r²SCAN+rVV10 single point with band energies, 6 runs (52 atoms, 24 k-points): from 9 s (bands at 1 k-point) to 63 s (bands at 320 k-points) on 16 vCPUs (AMD EPYC), summing to 3.5 min.", "BoltzTraP2, band interpolation and Boltzmann transport (52 atoms, 14 bands, 525 irreducible k-points): 6 s on 4 vCPUs (AMD EPYC).", "Together these used 56 vCPU-minutes."]}}